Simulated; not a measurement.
{"formula": "NH6AsO4", "space_group": "I-42d", "property": "elastic stiffness", "method": {"name": "r²SCAN, from the stresses under small strains with the atoms relaxed, at 0 K", "program": "dft", "known_error": "In our tests of r²SCAN on semiconductors and insulators without moments, the bulk modulus was typically 6% from the measured one (167 crystals), and the shear modulus 4%, mostly too high (57)."}, "notes": ["The remaining notes are on the crystal's structure and ground state.", "The gap in r²SCAN is typically 20 to 30% too narrow, by our tests."], "caution": "Some of these results are doubtful; see the notes after them.", "values": {"bulk_modulus_GPa": null, "shear_modulus_GPa": null, "young_modulus_GPa": null, "poisson_ratio": null, "elastically_stable": null, "elastic_constants_GPa": null, "density_g_per_cm3": 2.4}, "measured": ["Measured: density 2.31 g/cm³ (single crystal).", "Measured: density 2.311 g/cm³ (298 K)."], "structure": {"cell": {"a": 7.913, "c": 7.03}, "sites": [["N", "4a", 0, 0, 0], ["H", "8d", 0.3586, 0.25, 0.125], ["H", "16e", 0.061, 0.5835, 0.1626], ["As", "4b", 0, 0, 0.5], ["O", "16e", 0.0983, 0.6457, 0.888]], "relaxed_in": "r²SCAN", "starting_structure": "a calculated one from the Materials Project"}, "ground_state": {"method": "r²SCAN", "program": "dft", "energy_above_hull_meV_per_atom": 52, "magnetic_order": "none"}, "notes_on_the_results": {"notes": ["A strain of about 1% moves atoms by up to 0.70 Å, and that cell ends about 6 meV per atom below the relaxed crystal. So the crystal is unstable, or only a small barrier keeps it from a lower structure, and there are no reliable elastic constants. Atoms of the site H2, counting that element's sites in the structure's order, move furthest, one of them roughly along c, under the strain ε₂ = −1%, ε₅ = −1.5% (x along a and y in the plane of a and b).", "A linear fit to the stresses all the same gives, in GPa, C₁₁ = 49.9, C₁₂ = −7.0, C₁₃ = 15.1, C₃₃ = 70.4, C₄₄ = −24.7, C₆₆ = 6.1 (atoms relaxed under strains of about 1%, x along a and y in the plane of a and b). By those the crystal would be mechanically unstable, but such a fit can't show that it is. These numbers may be far off, and don't count as results.", "That fit includes the lower structure's stress, so its numbers aren't this crystal's.", "The remaining notes are on the crystal's structure and ground state.", "Another structure of this formula, one from the Materials Project in space group I-42d too but with its atoms arranged differently, lies 18 meV per atom below the crystal."]}, "run_times": {"this_property": ["r²SCAN relaxation in a fixed cell for the elastic constants, 4 runs (24 atoms, 5×5×5 k-mesh): from 24 s (10 steps) to 50 s (14 steps) on 16 vCPUs (AMD EPYC), summing to 2.3 min."]}}